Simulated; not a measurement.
{"property": "formation energy and charge levels of a defect in a 2D semiconductor or insulator", "host": "monolayer ZrNCl (β)", "formula": "ZrNCl", "defect": "Zr on a site of Cl", "symbol": "Zr_Cl", "series": ["Atoms on a site of Cl, in monolayer ZrNCl, with what is put in changing", "Monolayers with Zr on the site of an anion, with the host changing"], "method": "Plane-wave PAW DFT in our DFT code, on a free-standing monolayer that repeats only in its plane, with no symmetry and no vibrations. r²SCAN+rVV10 made 102 rough relaxations in a cell of 72 sites at one k-point, from different sites, remade bonds, random moves and net spins, and from the lowest neutral shapes among 120 relaxations in the learned potential PET-MAD and in another. r²SCAN+rVV10 relaxed the lowest few at each charge in the main cell of 162 sites at Γ, and HSE06, which has no dispersion here, relaxed the lowest few of those, and each charge's shape at the next. r²SCAN+rVV10 also tried HSE06's lowest. rev-vdW-DF2 relaxed only r²SCAN+rVV10's lowest, or failing that HSE06's. Each of these three functionals has its own lattice, which is held. Forces were brought under 0.025 eV/Å. The charges from −2 to +2 were tried. The screened hybrid is a single point on HSE06's structure. It is r²SCAN with a share of exact exchange that follows the sheet's calculated screening, from 16% at short range to 100% at long range. Spin–orbit coupling is only in the values that name it, which are single points with any moment along the normal. Each listed charge's lowest state in the main cell was tested by our DFT code's search for lower electronic states. A charged cell is corrected to a lone defect by our own form of the dielectric-slab correction (after Komsa and others, Phys. Rev. X 4, 031044), with r²SCAN+rVV10's static polarisabilities and the far atoms' potentials.", "lab_check_and_known_error": "This kind missed its lab check for levels, sites and ionisation energies, and passed it for the type of doping. The levels were measured by tunnelling in Mo and W dichalcogenides on substrates, while these sheets are free, and are themselves uncertain by 0.1 to 0.35 eV. With spin–orbit shifts added, HSE06's one-electron levels missed 21 measured depths by 0.30 eV on average (14% of the gap, against a mark of 10%), mostly by being shallower, and ordered 87% of clearly different pairs rightly. Its charge transition levels missed 12 by 0.29 eV (15%), the screened hybrid's by 0.27 (14%), and both ordered only 55% rightly. HSE06 had the measured type of doping in 24 of 26 cases, and the site, shape or spin in 10 of 14, some of them measured on thicker crystals, and two hosts' ionisation energies missed by 3% on average. Before doubtful measurements were set aside those were 25 of 29, 10 of 15 and, for three hosts, 6%. No formation energy was checked against a measurement. In r²SCAN+rVV10, and mostly in Mo and W dichalcogenides, a cell about twice as large moved formation energies and levels by 0.02 eV on average (under 1% of the mean energy or gap), though a shallow carrier's can move by 0.2. In that functional VASP repeated 49 formation energies to 0.02 eV on average (0.7% of their mean size), and 99 levels to under 0.01 eV (0.3% of the gap). In 59 cases from across this kind, a search with three times the starts found an HSE06 state that was over 0.1 eV lower (4% of a typical gap) at 10 of 195 charges, by up to 0.85 eV, though at none in a Mo or W dichalcogenide.", "definitions": "A defect counts as named while its guests stay near their sites and no other atom leaves its own by most of a bond. Other defects of the same atoms, such as swaps, weren't searched in full. Charge transition levels are thermodynamic, between the lowest shapes and spins found at each charge, and include the weakly screened energy of charging a sheet in vacuum. Of the band gaps, only the screened hybrid's and G₀W₀'s have that energy too, so a level just beyond another method's edge (a negative depth) can be inside a free sheet's gap. The screened hybrid's depths can be a few tenths of an eV too large, as its gap is mostly wider than G₀W₀'s and lacks spin–orbit coupling. A substrate or a dielectric would narrow the gap, and make donors and acceptors shallower. A carrier spreads over the cell if its mean weight on the outer half of the atoms is over 60% of that on all. A charge that is only such a carrier isn't counted, and a method that doesn't hold a charge has no value for its levels. A defect that is positive at mid-gap acts as a donor, and one that is negative as an acceptor, while a neutral one may still be a deep trap. There two charges are given where a level lies within 0.1 eV, and a neutral defect's spread carrier counts as given up. The screening length is 2π times the in-plane polarisability. One-electron levels are Kohn–Sham eigenvalues above that method's valence band, aligned by the far atoms with no charge correction. They're among the ten bands on either side of the last filled one, less those that spread over the cell. Without spin or spin–orbit coupling each holds two electrons. HSE06's solid reservoirs have r²SCAN+rVV10's cells, which are scaled to its own minimum unless they hold layers, chains or molecules. In a limit that is rich in one of the host's elements, the monolayer sets the other's, and no further compound is considered. A method in which the monolayer is unstable against its elements has no such limits. Heights count from the bent sheet, and nearest atoms are in Å from the defect's middle, with z along the normal. Moments are Hirshfeld's. A small v is a vacancy.", "notes": ["Zr_Cl(+1) is counted, in r²SCAN+rVV10 and the runs that start from it, with a net spin of 2 μB.", "Zr_Cl(+1) has another spin within 0.05 eV in HSE06, so its spin is undecided.", "Zr_Cl(+1) has opposed moments in HSE06, which favours them, so it may be a broken-symmetry stand-in for the true spin state. Its largest moment is 0.1 μB there, and 1.1 in r²SCAN+rVV10.", "At the charge -1, HSE06 didn't hold a further electron at the defect.", "At the charge -2, r²SCAN+rVV10 didn't hold a further electron at the defect.", "The charge +3 wasn't tried, and may be stable too."], "host_values": {"lattice_constants_Å": {"HSE06": [3.604], "r²SCAN+rVV10": [3.604], "rev-vdW-DF2": [3.609]}, "bonds_in_HSE06_Å": {"Zr–N": [2.13, 2.15], "Zr–Cl": [2.75]}, "band_gap_eV": {"HSE06": 2.89, "screened hybrid": 3.88, "r²SCAN+rVV10": 2.19, "rev-vdW-DF2": 1.91, "r²SCAN+rVV10 with spin–orbit coupling": 2.19, "G₀W₀ from r²SCAN, on HSE06's structure": 3.54}, "valence_band_from_the_vacuum_eV": {"HSE06": -7.43, "screened hybrid": -7.97, "r²SCAN+rVV10": -6.95, "rev-vdW-DF2": -6.88, "r²SCAN+rVV10 with spin–orbit coupling": -6.95}, "static_screening_length_in_r²SCAN+rVV10_Å": 63.2, "carriers_trapped_by_the_perfect_sheet": {"about": "In the same cells and methods, the sheet with no defect was searched for a pair of holes or of electrons that traps itself, from joined atoms and broken bonds, and in HSE06 for a single carrier, from a few distortions. A positive depth means that they are lower trapped than in the band, and a negative one that the state is metastable. No barrier to trapping was calculated, and none of this was checked against a measurement.", "states": [{"carriers": "two holes", "structure_in_HSE06": "Of the host's atoms, these have drawn together: N–N from 2.69 to 1.55 Å.", "transition": "(+2/0)", "above_the_valence_band_eV": {"HSE06": -0.13, "screened hybrid": 0.3, "r²SCAN+rVV10": -0.67}}]}, "formation_energy_eV_per_formula_unit": {"HSE06": -5.98, "r²SCAN+rVV10": -6.49, "rev-vdW-DF2": -5.94}}, "formation_energy_when_neutral_eV": {"caution": "Some of these results are doubtful; see the notes after them.", "from hcp Zr and Cl₂ gas": {"HSE06": 6.31, "r²SCAN+rVV10": 6.69, "rev-vdW-DF2": 6.08}, "notes_on_the_results": {"caution": ["A carrier spreads over the cell, so this value depends on the cell's size. In r²SCAN+rVV10 it moves by +0.40 eV from Γ to the zone's boundary."]}}, "charge_with_the_Fermi_level_at_mid_gap": {"HSE06": "+2", "screened hybrid": "+2", "r²SCAN+rVV10": "+2", "rev-vdW-DF2": "+2 or +1"}, "charges_stable_within_the_gap": {"HSE06": [2, 1, 0], "screened hybrid": [2, 1, 0]}, "charge_transition_levels": [{"transition": "(+2/+1)", "caution": "Some of these results are doubtful; see the notes after them.", "from_the_vacuum_eV": {"HSE06": -5.59, "screened hybrid": -5.56, "r²SCAN+rVV10": -5.7, "rev-vdW-DF2": -5.96, "r²SCAN+rVV10 with spin–orbit coupling": -5.7}, "above_the_valence_band_eV": {"HSE06": 1.84, "screened hybrid": 2.41, "r²SCAN+rVV10": 1.24, "rev-vdW-DF2": 0.92, "r²SCAN+rVV10 with spin–orbit coupling": 1.24}, "below_the_conduction_band_eV": {"HSE06": 1.05, "screened hybrid": 1.47, "r²SCAN+rVV10": 0.95, "rev-vdW-DF2": 0.99, "r²SCAN+rVV10 with spin–orbit coupling": 0.95}, "notes_on_the_results": {"caution": ["The defect overlaps its images, so this value depends on the cell's size. In r²SCAN+rVV10 it moves by +0.26 eV from Γ to the zone's boundary. In r²SCAN+rVV10, rev-vdW-DF2 and r²SCAN+rVV10 with spin–orbit coupling a carrier spreads over the cell, unlike in HSE06. At the charge +1, r²SCAN+rVV10 has another shape or spin than HSE06, and rev-vdW-DF2 starts from that."]}}, {"transition": "(+1/0)", "caution": "Some of these results are doubtful; see the notes after them.", "from_the_vacuum_eV": {"HSE06": -4.89, "screened hybrid": -4.86, "r²SCAN+rVV10": -5.1, "rev-vdW-DF2": -5.39, "r²SCAN+rVV10 with spin–orbit coupling": -5.1}, "above_the_valence_band_eV": {"HSE06": 2.54, "screened hybrid": 3.11, "r²SCAN+rVV10": 1.85, "rev-vdW-DF2": 1.49, "r²SCAN+rVV10 with spin–orbit coupling": 1.85}, "below_the_conduction_band_eV": {"HSE06": 0.35, "screened hybrid": 0.78, "r²SCAN+rVV10": 0.34, "rev-vdW-DF2": 0.42, "r²SCAN+rVV10 with spin–orbit coupling": 0.34}, "notes_on_the_results": {"caution": ["A carrier spreads over the cell, so this is a shallow, band-like level whose depth is mostly set by the cell's size, above all in the screened hybrid. In r²SCAN+rVV10 it moves by +0.14 eV from Γ to the zone's boundary. At the charge +1, r²SCAN+rVV10 has another shape or spin than HSE06, and rev-vdW-DF2 starts from that."]}}], "agreement_of_the_methods": "HSE06, r²SCAN+rVV10 and rev-vdW-DF2 agree on the sign of the formation energy from the elements, and span 0.61 eV, or 9% of the largest. HSE06, screened hybrid, r²SCAN+rVV10 and rev-vdW-DF2 agree on its charge at mid-gap, though a level lies close to there. From the vacuum, the 4 functionals' (+2/+1) levels span 0.40 eV, or 14% of HSE06's gap. From the vacuum, the 4 functionals' (+1/0) levels span 0.53 eV, or 18% of HSE06's gap.", "states": [{"charge": 2, "method": "HSE06", "net_spin_μB": 1, "structure": "One Cl lies 0.73 Å beyond the sheet's outer plane of atoms, bridging two atoms, with 2 Zr at 2.51 and 2.69 Å. One Cl lies 0.73 Å beyond the sheet's outer plane of atoms, bridging two atoms, with 2 Zr at 2.51 and 2.69 Å. One Zr lies 0.42 Å beyond the sheet's outer plane of atoms, in a hollow, with 1 N at 2.40 Å, 4 Cl at 2.51 (×2) and 2.62 (×2) Å and 3 Zr at 2.96 (×2) and 3.51 Å. A site of Cl is empty, and around it N–Zr is 2.10 (×2) and 2.14 (×4) Å, against 2.13 Å in the perfect sheet. A site of Cl is empty, and around it N–Zr is 2.10 (×2) and 2.12 (×4) Å, against 2.13 Å in the perfect sheet. A site of Cl is empty, and around it N–Zr is 2.10 (×2) and 2.12 (×4) Å, against 2.13 Å in the perfect sheet. Of the host's atoms, these have drawn apart: Cl–Zr from 2.75 to 3.34 Å (×2).", "largest_moments_μB": ["Zr 0.81", "Zr 0.11", "Zr 0.11", "Zr -0.09"], "Bader_charges_e": ["Cl -0.72", "Cl -0.72", "Zr +1.55"], "one_electron_levels_in_the_gap_eV": {"HSE06": ["1.32: up, filled, 73% on Zr, 15% on Cl, 12% on N", "1.65: up, filled, 72% on Zr, 15% on N, 12% on Cl", "2.05: down, filled, 66% on Zr, 22% on N, 12% on Cl"], "r²SCAN+rVV10 with spin–orbit coupling": ["1.07: filled", "1.35: filled", "1.73: filled"]}, "charge_correction_eV": 3.62, "nearest_atoms": ["Cl -1.02 1.91 3.86", "Cl 1.14 -1.84 3.86", "Zr -1.01 -0.58 3.58", "N -1.55 -0.90 1.26", "Cl -1.87 -3.05 3.46", "Cl -3.58 -0.10 3.46", "Zr 0.36 -1.85 1.28", "Zr -1.42 1.24 1.28", "Zr 2.14 1.23 1.26", "Zr -3.38 4.35 1.28", "Zr 2.08 -5.10 1.28", "Zr 3.99 -1.84 1.24", "Zr 0.40 4.38 1.24", "N -1.50 5.26 0.93", "N 3.81 -3.93 0.93", "N 0.33 -3.95 0.98", "N -3.25 2.26 0.98", "N 2.17 -0.87 0.87", "N 0.33 2.31 0.87", "Zr -3.39 -1.96 1.40", "Cl 3.92 0.20 3.06", "Cl 2.13 3.30 3.06", "Cl -3.30 6.36 3.11", "Cl 3.86 -6.04 3.11", "Cl 0.33 6.36 3.09", "Cl 5.67 -2.90 3.09", "Cl 0.32 -6.07 3.13", "Cl -5.10 3.31 3.13"], "next_states_found": [{"higher_by_eV": {"HSE06": 0.08}, "net_spin_μB": 3, "structure": "One Cl lies 0.72 Å beyond the sheet's outer plane of atoms, bridging two atoms, with 2 Zr at 2.52 and 2.68 Å. One Cl lies 0.72 Å beyond the sheet's outer plane of atoms, bridging two atoms, with 2 Zr at 2.52 and 2.68 Å. One Zr lies 0.45 Å beyond the sheet's outer plane of atoms, with 1 N at 2.30 Å, 4 Cl at 2.52 (×2) and 2.57 (×2) Å and 3 Zr at 3.04 (×2) and 3.38 Å. A site of Cl is empty, and around it N–Zr is 2.10 (×2) and 2.14 (×4) Å, against 2.13 Å in the perfect sheet. A site of Cl is empty, and around it N–Zr is 2.09 (×2), 2.12 (×3) and 2.13 Å, against 2.13 Å in the perfect sheet. A site of Cl is empty, and around it N–Zr is 2.09 (×2), 2.12 (×3) and 2.13 Å, against 2.13 Å in the perfect sheet. Of the host's atoms, these have drawn apart: Cl–Zr from 2.75 to 3.40 Å (×2) and N–Zr from 2.15 to 2.68 Å."}, {"higher_by_eV": {"HSE06": 0.2}, "net_spin_μB": 3, "structure": "One Cl lies 0.65 Å outwards and 1.28 Å sideways from a site of Cl, with 2 Zr at 2.59 and 2.65 Å. From it, that site's other neighbours are 3 N at 3.25, 3.57 and 4.29 Å and 2 Zr at 3.74 and 4.09 Å. One Zr lies 0.41 Å beyond the sheet's outer plane of atoms, with 1 N at 2.27 Å, 3 Cl at 2.54 and 2.59 (×2) Å and 3 Zr at 2.94, 3.08 and 3.39 Å. A site of Cl is empty, and around it N–Zr is 2.08, 2.10, 2.12, 2.14 (×2) and 2.16 Å, against 2.13 Å in the perfect sheet. Those two sites are 3.61 Å apart, in one plane of atoms. Of the host's atoms, these have drawn apart: Cl–Zr from 2.75 to 3.35 Å and N–Zr from 2.15 to 2.68 Å."}]}, {"charge": 1, "method": "HSE06", "net_spin_μB": 0, "structure": "One Cl lies 0.69 Å beyond the sheet's outer plane of atoms, bridging two atoms, with 2 Zr at 2.54 and 2.65 Å. One Cl lies 0.69 Å beyond the sheet's outer plane of atoms, bridging two atoms, with 2 Zr at 2.54 and 2.65 Å. One Zr lies 0.31 Å beyond the sheet's outer plane of atoms, in a hollow, with 1 N at 2.34 Å, 4 Cl at 2.54 (×2) and 2.64 (×2) Å and 4 Zr at 2.87 (×2), 3.49 and 4.16 Å. A site of Cl is empty, and around it N–Zr is 2.12 (×4) and 2.16 (×2) Å, against 2.13 Å in the perfect sheet. A site of Cl is empty, and around it N–Zr is 2.07, 2.12 (×4) and 2.14 Å, against 2.13 Å in the perfect sheet. A site of Cl is empty, and around it N–Zr is 2.07, 2.12 (×4) and 2.14 Å, against 2.13 Å in the perfect sheet. Of the host's atoms, these have drawn apart: Cl–Zr from 2.75 to 3.29 Å and Cl–Zr from 2.75 to 3.30 Å.", "largest_moments_μB": ["Zr -0.13", "Zr 0.13"], "Bader_charges_e": ["Cl -0.74", "Cl -0.74", "Zr +1.40"], "one_electron_levels_in_the_gap_eV": {"HSE06": ["1.97: up, filled, 74% on Zr, 15% on N, 11% on Cl", "2.21: up, filled, 70% on Zr, 19% on N, 11% on Cl", "1.97: down, filled, 74% on Zr, 15% on N, 11% on Cl", "2.22: down, filled, 70% on Zr, 19% on N, 11% on Cl"], "r²SCAN+rVV10 with spin–orbit coupling": ["1.07: filled", "1.15: filled", "1.91: filled"]}, "charge_correction_eV": 0.93, "nearest_atoms": ["Cl -1.05 1.95 3.82", "Cl 1.16 -1.89 3.82", "Zr -0.97 -0.56 3.46", "N -1.56 -0.90 1.22", "Cl -1.86 -3.05 3.41", "Cl -3.57 -0.09 3.42", "Zr 0.37 -1.87 1.29", "Zr -1.44 1.26 1.30", "Zr 2.09 1.21 1.26", "Zr -3.39 4.35 1.27", "Zr 2.07 -5.11 1.27", "Zr 0.38 4.37 1.23", "Zr 3.97 -1.85 1.23", "N -1.52 5.27 0.92", "N 3.80 -3.95 0.92", "N -3.29 2.27 0.96", "N 0.32 -3.98 0.96", "N 0.33 2.34 0.85", "N 2.19 -0.88 0.85", "Zr -3.40 -1.96 1.39", "Cl 2.12 3.30 3.07", "Cl 3.91 0.19 3.07", "Cl 3.85 -6.05 3.11", "Cl -3.32 6.36 3.11", "Cl 0.31 6.36 3.10", "Cl 5.66 -2.91 3.10", "Cl 0.31 -6.09 3.13", "Cl -5.12 3.31 3.13"], "next_states_found": [{"higher_by_eV": {"HSE06": 0.02}, "net_spin_μB": 2, "structure": "One Cl lies 0.73 Å beyond the sheet's outer plane of atoms, bridging two atoms, with 2 Zr at 2.52 and 2.69 Å. One Cl lies 0.73 Å beyond the sheet's outer plane of atoms, bridging two atoms, with 2 Zr at 2.52 and 2.69 Å. One Zr lies 0.37 Å beyond the sheet's outer plane of atoms, with 1 N at 2.37 Å, 4 Cl at 2.52 (×2) and 2.60 (×2) Å and 3 Zr at 2.94 (×2) and 3.42 Å. A site of Cl is empty, and around it N–Zr is 2.10 (×2), 2.14 (×2) and 2.16 (×2) Å, against 2.13 Å in the perfect sheet. A site of Cl is empty, and around it N–Zr is 2.08, 2.10 and 2.12 (×4) Å, against 2.13 Å in the perfect sheet. A site of Cl is empty, and around it N–Zr is 2.08, 2.10 and 2.12 (×4) Å, against 2.13 Å in the perfect sheet. Of the host's atoms, these have drawn apart: Cl–Zr from 2.75 to 3.39 Å (×2)."}, {"higher_by_eV": {"HSE06": 0.12}, "net_spin_μB": 0, "structure": "One Cl lies 0.70 Å outwards and 1.28 Å sideways from a site of Cl, with 2 Zr at 2.50 and 2.68 Å. From it, that site's other neighbours are 3 N at 3.31, 3.63 and 4.34 Å and 2 Zr at 3.77 and 4.13 Å. One Zr lies 0.35 Å beyond the sheet's outer plane of atoms, in a hollow, with 1 N at 2.37 Å, 3 Cl at 2.50, 2.53 and 2.59 Å and 3 Zr at 2.81, 3.03 and 3.49 Å. A site of Cl is empty, and around it N–Zr is 2.11 (×3), 2.13 and 2.17 (×2) Å, against 2.13 Å in the perfect sheet. Those two sites are 3.61 Å apart, in one plane of atoms. Of the host's atoms, these have drawn apart: Cl–Zr from 2.75 to 3.30 Å."}]}, {"charge": 0, "method": "HSE06", "net_spin_μB": 1, "structure": "One Cl lies 0.74 Å beyond the sheet's outer plane of atoms, bridging two atoms, with 2 Zr at 2.52 and 2.71 Å. One Cl lies 0.74 Å beyond the sheet's outer plane of atoms, bridging two atoms, with 2 Zr at 2.53 and 2.70 Å. One Zr lies 0.35 Å beyond the sheet's outer plane of atoms, with 1 N at 2.36 Å, 4 Cl at 2.52 (×2) and 2.59 (×2) Å and 3 Zr at 2.93 (×2) and 3.41 Å. A site of Cl is empty, and around it N–Zr is 2.09 (×2), 2.13 (×2) and 2.16 (×2) Å, against 2.13 Å in the perfect sheet. A site of Cl is empty, and around it N–Zr is 2.09 (×2), 2.12 (×3) and 2.13 Å, against 2.13 Å in the perfect sheet. A site of Cl is empty, and around it N–Zr is 2.09 (×2), 2.12 (×3) and 2.13 Å, against 2.13 Å in the perfect sheet. Of the host's atoms, these have drawn apart: Cl–Zr from 2.75 to 3.39 Å and Cl–Zr from 2.75 to 3.40 Å.", "largest_moments_μB": ["Zr 0.84", "Zr 0.18", "Zr 0.17", "Zr -0.05"], "Bader_charges_e": ["Cl -0.74", "Cl -0.74", "Zr +1.50"], "electrons_spread_over_the_cell": 1, "one_electron_levels_in_the_gap_eV": {"HSE06": ["1.35: up, filled, 73% on Zr, 14% on Cl, 13% on N", "1.66: up, filled, 72% on Zr, 16% on N, 12% on Cl", "2.50: up, filled, 61% on Zr, 31% on N, 9% on Cl", "2.08: down, filled, 67% on Zr, 21% on N, 12% on Cl"], "r²SCAN+rVV10 with spin–orbit coupling": ["1.06: filled", "1.37: filled", "1.73: filled"]}, "nearest_atoms": ["Cl -0.99 1.88 3.87", "Cl 1.13 -1.81 3.87", "Zr -1.06 -0.61 3.50", "N -1.56 -0.90 1.22", "Cl -1.88 -3.08 3.47", "Cl -3.60 -0.08 3.47", "Zr 0.39 -1.83 1.27", "Zr -1.40 1.26 1.27", "Zr 2.14 1.24 1.25", "Zr 2.09 -5.09 1.27", "Zr -3.36 4.37 1.27", "Zr 4.00 -1.84 1.23", "Zr 0.41 4.39 1.23", "N -3.25 2.28 0.99", "N 0.34 -3.94 0.99", "N -1.49 5.29 0.93", "N 3.84 -3.93 0.93", "N 0.35 2.34 0.87", "N 2.20 -0.86 0.87", "Zr -3.39 -1.95 1.39", "Cl 2.14 3.31 3.08", "Cl 3.93 0.20 3.08", "Cl 3.87 -6.03 3.12", "Cl -3.29 6.37 3.12", "Cl 5.68 -2.89 3.11", "Cl 0.34 6.37 3.11", "Cl 0.33 -6.06 3.14", "Cl -5.09 3.32 3.14"], "next_states_found": [{"higher_by_eV": {"HSE06": 0.07}, "net_spin_μB": 1, "structure": "One Cl lies 0.72 Å outwards and 1.31 Å sideways from a site of Cl, with 2 Zr at 2.52 and 2.70 Å. From it, that site's other neighbours are 3 N at 3.32, 3.65 and 4.37 Å and 2 Zr at 3.80 and 4.16 Å. One Zr lies 0.32 Å beyond the sheet's outer plane of atoms, in a hollow, with 1 N at 2.36 Å, 3 Cl at 2.52, 2.54 and 2.59 Å and 4 Zr at 2.82, 2.99, 3.47 and 4.20 Å. A site of Cl is empty, and around it N–Zr is 2.09 (×2), 2.11, 2.13 and 2.17 (×2) Å, against 2.13 Å in the perfect sheet. Those two sites are 3.60 Å apart, in one plane of atoms. Of the host's atoms, these have drawn apart: Cl–Zr from 2.75 to 3.31 Å."}, {"higher_by_eV": {"HSE06": 0.16}, "net_spin_μB": 1, "structure": "One Zr lies 0.28 Å beyond the sheet's outer plane of atoms, with 1 N at 2.29 Å, 2 Cl at 2.54 Å and 4 Zr at 2.91 (×2), 3.35 and 4.19 Å. A site of Cl is empty, and around it N–Zr is 2.10 (×2), 2.12 (×2) and 2.20 (×2) Å, against 2.13 Å in the perfect sheet."}]}], "lowest_neutral_shapes_of_the_search": [{"method": "r²SCAN+rVV10, roughly, in the small cell", "above_the_lowest_eV": 0.0, "net_spin_μB": 1, "structure": "One Zr lies 0.29 Å beyond the sheet's outer plane of atoms, with 1 N at 2.31 Å, 2 Cl at 2.55 Å and 4 Zr at 2.91 (×2), 3.36 and 4.17 Å. A site of Cl is empty, and around it N–Zr is 2.10 (×4) and 2.19 (×2) Å, against 2.13 Å in the perfect sheet."}, {"method": "r²SCAN+rVV10, roughly, in the small cell", "above_the_lowest_eV": 0.09, "net_spin_μB": 1, "structure": "One Cl lies 0.64 Å outwards and 1.21 Å sideways from a site of Cl, with 2 Zr at 2.57 and 2.67 Å. From it, that site's other neighbours are 3 N at 3.33, 3.55 and 4.25 Å and 2 Zr at 3.72 and 4.00 Å. One Zr lies 0.27 Å beyond the sheet's outer plane of atoms, with 1 N at 2.29 Å, 3 Cl at 2.55, 2.57 and 2.64 Å and 4 Zr at 2.79, 2.99, 3.38 and 4.18 Å. A site of Cl is empty, and around it N–Zr is 2.08, 2.10, 2.12 (×2), 2.18 and 2.20 Å, against 2.13 Å in the perfect sheet. Those two sites are 3.60 Å apart, in one plane of atoms. Of the host's atoms, these have drawn apart: Cl–Zr from 2.75 to 3.43 Å."}, {"method": "r²SCAN+rVV10, roughly, in the small cell", "above_the_lowest_eV": 0.3, "net_spin_μB": 3, "structure": "One Zr lies 0.37 Å beyond the sheet's outer plane of atoms, in a hollow, with 1 N at 2.32 Å, 2 Cl at 2.50 Å and 3 Zr at 3.00 (×2) and 3.32 Å. A site of Cl is empty, and around it N–Zr is 2.09 (×2), 2.11 (×2) and 2.19 (×2) Å, against 2.13 Å in the perfect sheet."}, {"method": "r²SCAN+rVV10, roughly, in the small cell", "above_the_lowest_eV": 0.31, "net_spin_μB": 1, "structure": "One Cl lies 0.67 Å outwards and 1.38 Å sideways from a site of Cl, with 2 Zr at 2.56 and 2.66 Å. From it, that site's other neighbours are 3 N at 3.32, 3.61 and 4.41 Å and 2 Zr at 3.77 and 4.14 Å. One Cl lies 0.70 Å beyond the sheet's outer plane of atoms, bridging two atoms, with 2 Zr at 2.56 and 2.66 Å. One Zr lies 0.29 Å beyond the sheet's outer plane of atoms, with 1 N at 2.29 Å, 4 Cl at 2.56 (×2) and 2.66 (×2) Å and 4 Zr at 2.86, 2.88, 3.42 and 4.17 Å. A site of Cl is empty, and around it N–Zr is 2.10 (×2), 2.12 (×2) and 2.17 (×2) Å, against 2.13 Å in the perfect sheet. A site of Cl is empty, and around it N–Zr is 2.06, 2.10 (×3), 2.12 and 2.16 Å, against 2.13 Å in the perfect sheet. Of the host's atoms, these have drawn apart: Cl–Zr from 2.75 to 3.30 Å and Cl–Zr from 2.75 to 3.37 Å."}], "run_times": ["r²SCAN+rVV10 single point in our DFT code (72 atoms): 18 s on 4 vCPUs (AMD EPYC).", "r²SCAN+rVV10 rough relaxations of the search, up to eight in turn, in our DFT code, 19 runs (72 atoms): 102 to 15,416 s each on 4 vCPUs (AMD EPYC, Intel Xeon).", "relaxations with a learned potential, and not DFT (72 atoms): 15 s on one shared H100.", "relaxations with the learned potential PET-MAD, and not DFT (72 atoms): 173 s on 16 vCPUs (Intel Xeon).", "r²SCAN+rVV10 single point in our DFT code, 5 runs (162 atoms): 46 to 232 s each on 16 vCPUs (AMD EPYC, Intel Xeon).", "r²SCAN+rVV10 relaxation in our DFT code, 26 runs (162 atoms): 90 to 1,716 s each on 16 vCPUs (AMD EPYC, AMD EPYC 9755, Intel Xeon).", "HSE06 single point in our DFT code (162 atoms): 19 s on one H200.", "HSE06 relaxation in our DFT code, 13 runs (162 atoms): 318 to 2,218 s each on 16 vCPUs (AMD EPYC, AMD EPYC 9755, Intel Xeon, Intel Xeon 6975P-C).", "HSE06 relaxation in our DFT code, 3 runs (162 atoms): 28 to 37 s each on one H100.", "HSE06 search for a lower electronic state in our DFT code, 4 runs (162 atoms): 58 to 136 s each on one H100.", "r²SCAN+rVV10 search for a lower electronic state in our DFT code, 7 runs (162 atoms): 255 to 2,308 s each on 16 vCPUs (AMD EPYC, Intel Xeon).", "screened hybrid single point in our DFT code (162 atoms): 34 s on one H200.", "screened hybrid single point with a search for a lower electronic state in our DFT code, 3 runs (162 atoms): 152 to 198 s each on one H100.", "rev-vdW-DF2 single point in our DFT code (162 atoms): 36 s on 16 vCPUs (AMD EPYC).", "rev-vdW-DF2 relaxation with a search for a lower electronic state in our DFT code, 3 runs (162 atoms): 317 to 564 s each on 16 vCPUs (AMD EPYC, Intel Xeon).", "r²SCAN+rVV10 spin–orbit single point in our DFT code (162 atoms): 17 s on one H200.", "r²SCAN+rVV10 spin–orbit single point with a search for a lower electronic state in our DFT code, 3 runs (162 atoms): 53 to 75 s each on one H100."]}